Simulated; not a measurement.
{"formula": "Rb2TiMoN4", "space_group": "I-4", "property": "refractive index and optical absorption", "method": {"name": "r²SCAN by independent particles, moved to HSE06's gap, without excitons, local fields, phonons or spin–orbit coupling", "program": "dft", "known_error": "In our tests on 54 crystals with direct gaps over 1.2 eV, it missed the refractive index measured below the gap by 3% on average, while Abbe numbers were about a quarter too high, and absorption near the edge was often only half the measured."}, "notes": ["The onsets share the error of HSE06's gap. In our tests on 150 semiconductors to which it gave 1 to 4 eV, HSE06 missed the measured gap by 0.3 eV on average, and was up to about 1 eV too narrow in ionic ones.", "Coordinates of k are in the reciprocal axes of the conventional cell.", "The remaining notes are on the crystal's structure and ground state.", "The gap in r²SCAN is typically 20 to 30% too narrow, by our tests."], "structure": {"cell": {"a": 5.913, "c": 8.458}, "sites": [["Rb", "2a", 0, 0, 0], ["Rb", "2c", 0, 0.5, 0.25], ["Ti", "2b", 0, 0, 0.5], ["Mo", "2d", 0, 0.5, 0.75], ["N", "8g", 0.0787, 0.2545, 0.6261]], "relaxed_in": "r²SCAN", "starting_structure": "a calculated one from the Open Quantum Materials Database"}, "values": {"refractive_index_at_long_wavelengths": 2.53, "electronic_permittivity": 6.41, "refractive_index_at_589_nm": 2.9, "refractive_index_at_589_nm_by_polarisation": {"across c": 2.91, "along c": 2.89}, "birefringence_at_long_wavelengths": 0.003, "birefringence_at_589_nm": 0.02, "abbe_number": null, "onset_of_direct_absorption_at_1_per_μm_eV": 2.47, "onset_above_band_gap_eV": 0.13, "onset_of_direct_absorption_at_10_per_μm_eV": 2.73, "direct_absorption_at_589_nm_per_μm": 0, "efficiency_of_an_ideal_solar_cell_0.5_μm_thick_by_direct_absorption_percent": 12.2}, "ground_state": {"method": "r²SCAN", "program": "dft", "energy_above_hull_meV_per_atom": 0, "magnetic_order": "none"}, "notes_on_the_results": {"notes": ["Every transition is moved up by 0.62 eV, which makes the least direct gap 2.47 eV, as in HSE06. The band gap in HSE06 is 2.34 eV, and without phonons nothing is absorbed between the two.", "The transition across r²SCAN's least direct gap, at a point near k = (0, 0, 0.18), is allowed: its Kane energy 2|p|²/m is 2.15 eV, as a mean over polarisations (3.2 across c and 0.00 along c). That is summed over the 2 transitions within about 0.03 eV of the lowest.", "Some polarisation reaches 1 per μm at 2.47 eV, and at 2.60 eV all of them do, a spread of 0.14 eV. By axis, it is first reached at 2.47 eV across c and 2.60 eV along c.", "Up to 9 eV, the mean ε₂, smoothed by 0.1 eV, has peaks of 10 at 3.5 eV and 4.9 at 7.4 eV.", "The mean index rises by 0.5976 from 656 to 486 nm, for an Abbe number of 3.2, which doesn't count, since the crystal absorbs at or near those wavelengths.", "Sunlight (AM1.5G) offers 8.3 mA/cm² above the band gap of 2.34 eV, of which a film 500 nm thick on a mirror, with no reflection at its front, absorbs 6.5 by direct transitions. With only the radiative loss of a perfect absorber with that gap, a film's efficiency would be 12.2%."]}, "run_times": {"this_property": ["HSE06 single point with band energies (8 atoms, 4×4×4 k-mesh, bands at 2 k-points): 12 s on 16 vCPUs (Intel Xeon).", "r²SCAN single point with independent-particle optics (8 atoms, 5×5×5 k-mesh, 72 bands, k·p interpolation between the k-points): 27 s on 4 vCPUs (Intel Xeon).", "r²SCAN single point with independent-particle optics (8 atoms, 5×5×5 k-mesh, 1 k-point for the optics, 24 empty bands): 7 s on 4 vCPUs (AMD EPYC).", "Together these used 5.5 vCPU-minutes."]}}